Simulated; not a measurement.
{"formula": "Ag2ZnI4", "space_group": "Pmn2_1", "property": "electronic permittivity and Born charges", "method": {"name": "HSE06 perturbation theory, with the ions held, on the structure from r²SCAN+rVV10", "program": "dft", "known_error": "In our tests of HSE06 on 19 crystals without moments, the electronic permittivity was typically 2% from the measured one, and at worst 35% too low."}, "notes": ["The indices and the reflectance, at normal incidence, hold well below the gap and above the vibrations, and the polarisability is by Clausius and Mossotti's relation. A single permittivity is a mean over directions, and the single index and the reflectance follow from the mean electronic permittivity. The principal indices are listed lowest first, and the birefringence is their spread.", "Tensors have x along a and y in the plane of a and b, and a Born tensor is that of the atom at its site's listed position, with a row for each direction of the field. An element's sites are numbered in the structure's order.", "The structure's stability wasn't tested in HSE06.", "The values leave out spin–orbit coupling.", "The remaining notes are on the crystal's structure and ground state.", "r²SCAN+rVV10 puts Cu's and Ag's filled d levels too high, so such a compound's gap is typically 1 to 2 eV too narrow, and can close.", "With spin–orbit coupling a gap in r²SCAN+rVV10 is usually too narrow, so it needn't be nearer the real one than the gap without."], "caution": "Some of these results are doubtful; see the notes after them.", "values": {"electronic_permittivity": 4.3, "refractive_index": 2.07, "principal_refractive_indices": [2.049, 2.076, 2.097], "birefringence": 0.048, "reflectance_below_the_gap": 0.122, "electronic_polarisability_Å3_per_formula_unit": 30.4, "electronic_permittivity_tensor": [[4.2, 0, 0], [0, 4.31, 0], [0, 0, 4.4]], "born_charges_e": [{"site": "Ag", "mean": 1.16, "tensor": [[1.12, 0.04, -0.1], [-0.12, 1.16, 0.06], [0.08, 0, 1.2]]}, {"site": "Zn", "mean": 2.06, "tensor": [[2.0, 0, 0], [0, 2.05, -0.16], [0, 0.24, 2.12]]}, {"site": "I1", "mean": -1.12, "tensor": [[-1.06, 0, 0], [0, -1.61, 0.16], [0, 0.09, -0.68]]}, {"site": "I2", "mean": -1.1, "tensor": [[-1.13, 0, 0], [0, -0.58, 0.21], [0, 0.09, -1.6]]}, {"site": "I3", "mean": -1.08, "tensor": [[-1.03, -0.41, -0.26], [-0.43, -1.09, 0], [-0.33, 0.02, -1.12]]}]}, "structure": {"cell": {"a": 8.817, "b": 7.617, "c": 7.245}, "sites": [["Ag", "4b", 0.2451, 0.1829, 0], ["Zn", "2a", 0, 0.6758, 0.0072], ["I", "2a", 0, 0.3639, 0.1619], ["I", "2a", 0, 0.6407, 0.6486], ["I", "4b", 0.2525, 0.8264, 0.1117]], "relaxed_in": "r²SCAN+rVV10", "starting_structure": "a calculated one from the Materials Project"}, "ground_state": {"method": "r²SCAN+rVV10", "program": "dft", "energy_above_hull_meV_per_atom": 7, "magnetic_order": "none"}, "notes_on_the_results": {"notes": ["Those differ slightly, which adds to the error of any difference between the runs, and can by itself fail a check.", "The field's k-mesh was a little too coarse. So HSE06's response is corrected by two thirds of the change that r²SCAN shows from that mesh to a converged one, since HSE06's electronic permittivity changed by about that share in our tests. Uncorrected, the mean electronic permittivity is 4.23."]}, "run_times": {"this_property": ["HSE06 single point (14 atoms, 12 k-points): 23 s on 16 vCPUs (AMD EPYC).", "HSE06 DFPT permittivity and Born charges with their ground state (14 atoms, 12 k-points): 15 min on 32 vCPUs (AMD EPYC).", "r²SCAN DFPT permittivity and Born charges with their ground state (14 atoms, 12 k-points): 1.8 min on 16 vCPUs (AMD EPYC).", "r²SCAN DFPT permittivity and Born charges with their ground state (14 atoms, 36 k-points, further k-points of its own for the field's response): 55 s on 16 vCPUs (AMD EPYC).", "Together these used 8.9 vCPU-hours."]}}